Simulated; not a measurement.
{"formula": "Rb3Cd2MnF9", "space_group": "P-3m1", "property": "relaxed structure and formation energy", "method": {"name": "r²SCAN+U (U = 1.7 eV on Mn)", "program": "dft", "known_error": "On oxides and halides with a U in our tests, it missed measured formation enthalpies by 0.03 eV per atom and volumes by 1% on average. Its competing phases and elements may have used any of our builds. Put on one zero, their energies agreed within 0.13 meV per atom in nine of ten, but about one magnetic run in fifty ended in another state."}, "notes": ["A learned potential took the relaxation's first steps, and DFT finished it. No distortion of lower symmetry was looked for, except any that an order of spins or orbitals brings, so the crystal may be unstable against one.", "The hull is built from a list of measured and predicted phases of these elements, in the same method. Most of those were relaxed by a learned potential and then loosely by DFT, which in a few left the potential's cell as it was.", "The energies of the metals with a U, and of O₂, F₂ and Cl₂, each have a shift that is fitted to measured formation enthalpies.", "In our tests on fluorides of Cr and Co, the method favoured the metal's higher valence by about 0.2 eV per metal atom, which bears on the energy above the hull.", "A label such as Rb1 counts that element's sites, in the structure's order.", "The formation energy is relative to bcc Rb, hcp Cd, Mn's fitted energy and F₂'s fitted energy.", "Our list of phases has no other structure of this formula, so none was compared.", "Its gap is called direct or indirect in the zone of the magnetic cell, which is twice as large as the crystal's primitive cell and folds its bands.", "In our tests on five chlorides and bromides, the gap in r²SCAN with a U was up to 1.5 eV too narrow. We have tested no fluoride, whose gap may be several eV too narrow.", "r²SCAN+U can choose the wrong magnetic order, or give one to a crystal that really has none."], "values": {"formation_energy_eV_per_atom": -2.831, "energy_above_hull_meV_per_atom": 0, "band_gap_eV": 2.59, "gap_is_direct": false, "least_direct_gap_eV": 2.68, "density_g_per_cm3": 4.74, "volume_Å3_per_atom": 16.51, "magnetic_order": "antiferromagnetic", "kind_of_order_is_decided_in_this_method": true, "net_moment_μB_per_formula_unit": 0.0, "dimensions_of_bonding": 3, "is_polar": false, "nearest_neighbours_Å": {"Mn–F": 2.11, "Cd–F": 2.21, "Rb–F": 3.07}, "neighbours": {"Rb1": "12 F (6 at 3.08 and 6 at 3.09 Å) [RbF₁₂ cuboctahedron]", "Rb2": "12 F (3 at 3.07 and 9 at 3.08 Å) [RbF₁₂ cuboctahedron]", "Cd": "6 F (3 at 2.21 and 3 at 2.22 Å) [CdF₆ octahedron]", "Mn": "6 F at 2.11 Å [MnF₆ octahedron]", "F1": "2 Cd at 2.21 Å (180° apart) and 4 Rb (2 at 3.07 and 2 at 3.08 Å)", "F2": "1 Mn at 2.11 Å, 1 Cd at 2.22 Å (Mn–F–Cd 179°) and 4 Rb (3 at 3.08 and 1 at 3.09 Å)"}, "shortest_distances_of_other_pairs_Å": {"Rb–Cd": 3.73, "Rb–Mn": 3.77}, "lowest_mixture_of_other_formulas": [{"formula": "Rb2CdMnF6", "space_group": "Fm-3m", "share_of_atoms": 0.667, "formation_energy_eV_per_atom": -2.885, "structure_is_from": "Alexandria"}, {"formula": "RbCdF3", "space_group": "Pm-3m", "share_of_atoms": 0.333, "formation_energy_eV_per_atom": -2.724, "structure_is_from": "the Materials Project"}], "energy_above_that_mixture_meV_per_atom": 0}, "structure": {"cell": {"a": 6.157, "c": 7.546}, "sites": [["Rb", "1a", 0, 0, 0], ["Rb", "2d", "1/3", "2/3", 0.3322], ["Cd", "2d", "1/3", "2/3", 0.8262], ["Mn", "1b", 0, 0, 0.5], ["F", "3e", 0.5, 0, 0], ["F", "6i", 0.1619, 0.8381, 0.6602]], "relaxed_in": "r²SCAN+U (U = 1.7 eV on Mn)", "before_relaxation": {"source": "a calculated one from the Alexandria database", "space_group": "P-3m1", "cell": {"a": 6.266, "c": 7.683}, "sites": [["Rb", "1a", 0, 0, 0], ["Rb", "2d", "1/3", "2/3", 0.3316], ["Cd", "2d", "1/3", "2/3", 0.8257], ["Mn", "1b", 0, 0, 0.5], ["F", "3e", 0.5, 0, 0], ["F", "6i", 0.1616, 0.8384, 0.6598]]}}, "notes_on_the_results": {"notes": ["Through its 6 F, Cd shares corners with 3 Cd (Cd–F–Cd 180°) and 3 Mn. Through its 6 F, Mn shares corners with 6 Cd. That count leaves out Rb.", "The relaxed crystal is itself among the listed phases, one from Alexandria.", "Occupations of the d shells' natural orbitals, out of 1 for each spin, with U = 1.7 eV on Mn: Mn, majority 1.00 × 3, 0.99 × 2 and minority 0.07 × 2, 0.03 × 3."]}, "run_times": {"relaxation_and_ground_state": ["The learned potential PET-OMat, first guess at the structure, which DFT may not use (15 atoms): 10 s on 4 vCPUs (AMD EPYC).", "r²SCAN+U single point, 5 runs (spin-polarised): from 14 s (15 atoms, 36 k-points, light settings) to 42 s (30 atoms, 24 k-points, light settings) on 4 vCPUs (Intel Xeon), summing to 2.2 min.", "r²SCAN+U single point, 3 runs (30 atoms, spin-polarised): from 10 s (18 k-points, light settings) to 32 s (72 k-points) on 16 vCPUs (Intel Xeon), summing to 60 s.", "r²SCAN+U relaxation (15 atoms, 36 k-points, spin-polarised, 5 steps): 11 s on 16 vCPUs (Intel Xeon).", "r²SCAN+U single point with band energies, 2 runs (30 atoms, 72 k-points, spin-polarised): 46 s (bands at 20 k-points) and 1.8 min (bands at 65 k-points) on 16 vCPUs (Intel Xeon).", "Together these used 70 vCPU-minutes."]}}